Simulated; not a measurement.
{"formula": "Ba2AlPaO6", "space_group": "Fm-3m", "property": "refractive index and optical absorption", "method": {"name": "r²SCAN by independent particles, moved to HSE06's gap, without excitons, local fields, phonons or spin–orbit coupling", "program": "dft", "known_error": "In our tests on 54 crystals with direct gaps over 1.2 eV, it missed the refractive index measured below the gap by 3% on average, while Abbe numbers were about a quarter too high, and absorption near the edge was often only half the measured."}, "notes": ["If p, d or f levels of Pa form a band edge, spin–orbit coupling mixes them, which can brighten a weak or forbidden transition, though not one that parity forbids. r²SCAN misplaces the f levels of Pa, so the transitions from or to them are unreliable.", "The onsets share the error of HSE06's gap. In our three tests on gaps that end in an empty f level, HSE06 without spin–orbit coupling lay 0 to 1.1 eV above the measured optical gap.", "Coordinates of k are in the reciprocal axes of the conventional cell.", "The remaining notes are on the crystal's structure and ground state.", "Few compounds of Pa have been made, so a missing competing phase is likelier than usual.", "Where empty 5f levels set the gap, that in r²SCAN can be far narrower than a hybrid functional's, and we haven't tested it against measurement.", "With spin–orbit coupling a gap in r²SCAN is usually too narrow, so it needn't be nearer the real one than the gap without."], "caution": "Some of these results are doubtful; see the notes after them.", "values": {"refractive_index_at_long_wavelengths": 1.97, "electronic_permittivity": 3.9, "refractive_index_at_589_nm": 2.0, "abbe_number": 45, "onset_of_direct_absorption_at_1_per_μm_eV": 5.19, "onset_above_band_gap_eV": 0.06, "onset_of_direct_absorption_at_10_per_μm_eV": 5.86, "direct_absorption_at_589_nm_per_μm": 0, "efficiency_of_an_ideal_solar_cell_0.5_μm_thick_by_direct_absorption_percent": 0.0}, "structure": {"cell": {"a": 8.275}, "sites": [["Ba", "8c", 0.25, 0.25, 0.25], ["Al", "4a", 0, 0, 0], ["Pa", "4b", 0.5, 0.5, 0.5], ["O", "24e", 0.2365, 0, 0]], "relaxed_in": "r²SCAN", "starting_structure": "a calculated one from the Alexandria database"}, "ground_state": {"method": "r²SCAN", "program": "dft", "energy_above_hull_meV_per_atom": 12, "magnetic_order": "none"}, "notes_on_the_results": {"notes": ["Every transition is moved up by 1.56 eV, which makes the least direct gap 5.15 eV, as in HSE06. The band gap in HSE06 is 5.13 eV, and without phonons nothing is absorbed between the two.", "The transition across r²SCAN's least direct gap, at a point near k = (0.96, 0.26, 0.26), is forbidden or nearly so: its Kane energy 2|p|²/m is under 0.01 eV. The first transition at that point whose mean Kane energy is 1 eV or more lies 3.03 eV higher.", "Up to 12 eV, the mean ε₂, smoothed by 0.1 eV, has peaks of 2.4 at 6.0 eV, 2.3 at 6.6 eV, 4.7 at 8.1 eV and 6.3 at 9.9 eV.", "Spin–orbit coupling, which is left out, narrows the least direct gap by 0.15 eV, and may move the onsets by as much."]}, "run_times": {"this_property": ["HSE06 single point with band energies (10 atoms, 4×4×4 k-mesh, bands at 3 k-points): 33 s on 16 vCPUs (Intel Xeon).", "r²SCAN single point with independent-particle optics (10 atoms, 5×5×5 k-mesh, 89 bands, k·p interpolation between the k-points): 29 s on 4 vCPUs (Intel Xeon).", "r²SCAN single point with independent-particle optics (10 atoms, 5×5×5 k-mesh, 1 k-point for the optics, 40 empty bands): 6 s on 4 vCPUs (Intel Xeon).", "Together these used 11 vCPU-minutes."]}}